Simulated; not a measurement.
{"material": "ZrO2 with La on 6.25% of the cation sites and Ta on 6.25% of the cation sites, as a (001) film at -2% biaxial strain", "wanted": "its permittivity, stiffness and piezoelectric constants", "series": ["Fluorite oxides with 2 La on cation sites and 2 Ta on cation sites, in a cell of 32 formula units, as a (001) film at -2% strain: the host changes", "ZrO2 with 2 X on cation sites and 2 Ta on cation sites, in a cell of 32 formula units, as a (001) film at -2% strain: the element X changes", "ZrO2 with 2 La on cation sites and 2 Ta on cation sites, in a cell of 32 formula units, as a (001) film: the strain changes"], "method": "Plane-wave PAW DFT in our DFT code, at 0 K, in a neutral periodic cell of 32 formula units, Zr28La2Ta2O64, with a smooth cutoff centred at 570 eV (510 in HSE06). Structures were searched with the learned potential PET-MAD, and relaxed on the forces of r²SCAN+rVV10. The cations are in one fixed quasi-random arrangement. The search for the tetragonal phase leans against forms in which Hf and Zr lose their eighth bond, so such a form can lie lower. The film is a bulk cell with no surfaces, whose plane is held at this strain from the same composition's stress-free polar phase (positive is tensile). It can stretch and shear out of that plane. The other phases are clamped to that plane, each in the lowest of the orientations that fit it best. One that wasn't found may last in an orientation that fits less well. Values in r²SCAN, PBEsol and LDA are each relaxed again in that functional, on its own lattice. Gaps are between the last filled and the first empty level on four k-points that include Γ, after a search for lower electronic states, and HSE06's are on the r²SCAN+rVV10 structures. Optical permittivities and Born charges are by perturbation theory, on k-points that our DFT code refines. The ions' harmonic response, the stiffness and the Berry phases are by finite differences on the k-point (¼, ¼, ¼).", "definitions": "Permittivities are relative and at fixed strain, stiffnesses are at fixed field, and piezoelectric constants are the proper ones. All are those of one domain, with no part from moving walls, hopping defects or a change of phase. Axes 1, 2 and 3 are x, y and z, which lie along or near each cell's a, b and c. In the polar phase a is the long axis, and c points along the polarisation as counted from the fluorite structure. The tetragonal phase has a cell like the fluorite's, and its fourfold axis is that of its largest shift, which is usually a. d33f is along the normal of the film, with the plane across it clamped. A mean is a third of the trace. Stiffnesses are the slopes of the stress in the strained state, and C13 is that of σ3. The effective polar frequency is that at which one vibration with all the Born charges' strength would give the ions' part of the permittivity. The shifts are means along axis 3, for a field or a strain along it, and linearity is tested only there. Coordinations are Hoppe's effective ones.", "known_errors": ["Mean errors of r²SCAN+rVV10 against measurements at room temperature, with marks that were set beforehand: monoclinic and polar fluorites' static permittivity, 17% on 4 values (mark 25%); bulk yttria-stabilised zirconia's static permittivity, 21% on 4 values (mark 20%) and 44% on 1 change with doping, which misses; doped tetragonal and cubic films' static permittivity, 41% on 6 values (mark 25%), which misses; yttria-stabilised zirconia's optical permittivity, 9% on 1 value (mark 10%).", "For HfO2 and its alloys alone, the sizes were off by these amounts: static permittivity −31 to +145% (8 values).", "For ZrO2 and its alloys alone, the sizes were off by these amounts: static permittivity −11 to +27% (6 values); optical permittivity +9% (1 value).", "Laboratories differ by up to about half on these permittivities. Stiffnesses, piezoelectric constants, strained films and uncompensated vacancies weren't checked against measurements.", "Against denser k-meshes, in one or two doped cells, the semilocal permittivities, stiffnesses and e33 moved by 0.2% at most, and the shears' e by under 2%, but the one k-point splits tetragonal HfO2's two equal principal values by up to 6%.", "In 16 polar cells VASP, along our DFT code's patterns of shifts, differed on average by 2.9% in the ions' part of ε33, 3.7% in e33 and 0.6% in C33.", "In 3 doped hafnias, the standard deviation between two or three quasi-random arrangements was 0 to 2% in the monoclinic phase's mean static permittivity, 1 to 5% in the polar one's, 18 to 39% in the tetragonal one's and 7 to 43% in e33.", "In 5 doped zirconias, the standard deviation between two or three quasi-random arrangements was 0 to 1% in the monoclinic phase's mean static permittivity, 1 to 10% in the polar one's, 2 to 7% in the tetragonal one's and 3 to 32% in e33."], "phases": {"polar orthorhombic (Pca2₁)": {"mean_static_permittivity": {"r²SCAN+rVV10": 25.5, "r²SCAN": 26.2, "PBEsol": 26.9, "LDA": 25.8}, "static_permittivity_normal_to_the_film": {"r²SCAN+rVV10": 28.8, "r²SCAN": 29.4, "PBEsol": 29.8, "LDA": 29.2}, "static_permittivity_11_22_33": {"r²SCAN+rVV10": [21.3, 26.4, 28.8], "r²SCAN": [21.9, 27.3, 29.4], "PBEsol": [22.5, 28.5, 29.8], "LDA": [21.2, 27.2, 29.2]}, "mean_optical_permittivity": {"r²SCAN+rVV10": 5.09, "r²SCAN": 5.06, "PBEsol": 5.55, "LDA": 5.54}, "e33_C_per_m2": {"r²SCAN+rVV10": -1.29, "r²SCAN": -1.0, "PBEsol": -1.14, "LDA": -1.53}, "e31_C_per_m2": {"r²SCAN+rVV10": -0.98, "r²SCAN": -1.12, "PBEsol": -0.82, "LDA": -0.54}, "e32_C_per_m2": {"r²SCAN+rVV10": -1.81, "r²SCAN": -1.73, "PBEsol": -1.65, "LDA": -1.62}, "e15_C_per_m2": {"r²SCAN+rVV10": -0.04, "r²SCAN": -0.07, "PBEsol": -0.02, "LDA": 0.05}, "e24_C_per_m2": {"r²SCAN+rVV10": 0.97, "r²SCAN": 0.97, "PBEsol": 1.03, "LDA": 1.12}, "d33f_pm_per_V": {"r²SCAN+rVV10": -3.52, "r²SCAN": -2.67, "PBEsol": -3.14, "LDA": -4.12}, "C11_C22_C33_GPa": {"r²SCAN+rVV10": [416, 387, 386], "r²SCAN": [402, 388, 391], "PBEsol": [403, 377, 380], "LDA": [430, 396, 397]}, "C23_C13_C12_GPa": {"r²SCAN+rVV10": [149, 138, 189], "r²SCAN": [149, 132, 180], "PBEsol": [149, 139, 186], "LDA": [159, 157, 203]}, "C44_C55_C66_GPa": {"r²SCAN+rVV10": [85, 92, 135], "r²SCAN": [84, 87, 131], "PBEsol": [79, 85, 128], "LDA": [81, 91, 136]}, "gap_eV": {"r²SCAN+rVV10": 4.09, "r²SCAN": 4.09, "PBEsol": 3.57, "LDA": 3.57, "HSE06": 5.21}, "lattice_constants_A": {"r²SCAN+rVV10": [5.185, 4.995, 5.189], "r²SCAN": [5.202, 5.005, 5.201], "PBEsol": [5.171, 4.984, 5.18], "LDA": [5.125, 4.951, 5.144]}, "what_explains_them_in_r²SCAN+rVV10": {"angles_deg": [89.4, 89.7, 90.0], "volume_per_cation_site_A3": 33.59, "density_g_per_cm3": 6.515, "by_element": {"La": {"coordination": 6.8, "bond_A": 2.356, "bader_charge_e": 2.14, "mean_born_charge_e": 4.39, "shift_against_O_pm_per_MV_per_cm": 1.28, "shift_against_O_pm_per_percent_of_strain": -2.02}, "Zr": {"coordination": 6.7, "bond_A": 2.133, "bader_charge_e": 2.68, "mean_born_charge_e": 5.4, "shift_against_O_pm_per_MV_per_cm": 0.98, "shift_against_O_pm_per_percent_of_strain": -0.99}, "Ta": {"coordination": 6.6, "bond_A": 2.036, "bader_charge_e": 3.03, "mean_born_charge_e": 6.31, "shift_against_O_pm_per_MV_per_cm": 0.81, "shift_against_O_pm_per_percent_of_strain": -0.98}, "O": {"coordination": 3.3, "bond_A": 2.129, "bader_charge_e": -1.34, "mean_born_charge_e": -2.69}}, "mean_stress_in_the_plane_GPa": -9.1, "anions'_mean_polar_shift_A": 0.295, "effective_polar_frequency_per_cm": 305, "ions'_part_of_the_permittivity_33": {"linear": 23.7, "between fields of ±1 MV/cm": 23.8}, "with_the_ions_clamped": {"e33_C_per_m2": 0.69, "C33_GPa": 435}, "ions'_part_of_e33_C_per_m2": {"linear": -1.98, "between strains of ±0.5%": -1.98}}}, "tetragonal (P4₂/nmc)": {"orientation": "It has its fourfold axis along the film's normal.", "mean_static_permittivity": {"r²SCAN+rVV10": 46.1, "r²SCAN": 51.5, "PBEsol": 49.1, "LDA": 51.1}, "static_permittivity_normal_to_the_film": {"r²SCAN+rVV10": 22.8, "r²SCAN": 21.9, "PBEsol": 25.2, "LDA": 31.4}, "static_permittivity's_principal_values": {"r²SCAN+rVV10": [22.5, 53.6, 62.2], "r²SCAN": [21.5, 59.8, 73.2], "PBEsol": [24.9, 52.0, 70.5], "LDA": [29.3, 35.4, 88.7]}, "mean_optical_permittivity": {"r²SCAN+rVV10": 5.09, "r²SCAN": 5.06, "PBEsol": 5.57, "LDA": 5.58}, "gap_eV": {"r²SCAN+rVV10": 4.28, "r²SCAN": 4.3, "PBEsol": 3.78, "LDA": 3.75, "HSE06": 5.41}, "lattice_constants_A": {"r²SCAN+rVV10": [5.185, 4.995, 5.24], "r²SCAN": [5.202, 5.005, 5.273], "PBEsol": [5.171, 4.984, 5.211], "LDA": [5.125, 4.951, 5.141]}, "share_of_Hf_and_Zr_with_eight_bonds_of_those_that_vacancies_allow": {"r²SCAN+rVV10": 1.0, "r²SCAN": 0.96, "PBEsol": 1.0, "LDA": 1.0}, "what_explains_them_in_r²SCAN+rVV10": {"angles_deg": [90.2, 90.0, 90.0], "volume_per_cation_site_A3": 33.92, "density_g_per_cm3": 6.452, "by_element": {"La": {"coordination": 7.9, "bond_A": 2.408, "bader_charge_e": 2.15, "mean_born_charge_e": 4.29, "shift_against_O_pm_per_MV_per_cm": 0.55}, "Zr": {"coordination": 6.6, "bond_A": 2.147, "bader_charge_e": 2.69, "mean_born_charge_e": 5.45, "shift_against_O_pm_per_MV_per_cm": 0.68}, "Ta": {"coordination": 4.6, "bond_A": 1.939, "bader_charge_e": 2.99, "mean_born_charge_e": 6.12, "shift_against_O_pm_per_MV_per_cm": 1.54}, "O": {"coordination": 3.2, "bond_A": 2.143, "bader_charge_e": -1.34, "mean_born_charge_e": -2.71}}, "mean_stress_in_the_plane_GPa": -3.4, "anions'_mean_tetragonal_shift_along_a_b_c_A": [0.12, 0.03, 0.25], "effective_polar_frequency_per_cm": 213, "ions'_part_of_the_permittivity_33": {"linear": 17.9, "between fields of ±1 MV/cm": 18.1}}}, "monoclinic (P2₁/c)": {"orientation": "It has its long axis (when stress-free) along the film's normal and its twofold axis in the film's plane.", "mean_static_permittivity": {"r²SCAN+rVV10": 20.1, "r²SCAN": 21.2, "PBEsol": 21.3, "LDA": 19.6}, "static_permittivity_normal_to_the_film": {"r²SCAN+rVV10": 17.0, "r²SCAN": 17.3, "PBEsol": 17.5, "LDA": 16.6}, "static_permittivity's_principal_values": {"r²SCAN+rVV10": [16.7, 21.2, 22.3], "r²SCAN": [17.0, 22.1, 24.5], "PBEsol": [17.4, 22.0, 24.5], "LDA": [16.4, 20.6, 21.9]}, "mean_optical_permittivity": {"r²SCAN+rVV10": 4.96, "r²SCAN": 4.87, "PBEsol": 5.34, "LDA": 5.38}, "gap_eV": {"r²SCAN+rVV10": 4.01, "r²SCAN": 4.09, "PBEsol": 3.5, "LDA": 3.44, "HSE06": 5.11}, "lattice_constants_A": {"r²SCAN+rVV10": [5.185, 4.995, 5.371], "r²SCAN": [5.202, 5.005, 5.463], "PBEsol": [5.171, 4.984, 5.425], "LDA": [5.125, 4.951, 5.328]}, "what_explains_them_in_r²SCAN+rVV10": {"angles_deg": [97.4, 89.9, 90.0], "volume_per_cation_site_A3": 34.49, "density_g_per_cm3": 6.347, "by_element": {"La": {"coordination": 6.6, "bond_A": 2.334, "bader_charge_e": 2.13, "mean_born_charge_e": 4.38, "shift_against_O_pm_per_MV_per_cm": 0.57}, "Zr": {"coordination": 6.6, "bond_A": 2.126, "bader_charge_e": 2.68, "mean_born_charge_e": 5.33, "shift_against_O_pm_per_MV_per_cm": 0.49}, "Ta": {"coordination": 6.4, "bond_A": 2.029, "bader_charge_e": 3.03, "mean_born_charge_e": 6.36, "shift_against_O_pm_per_MV_per_cm": 0.47}, "O": {"coordination": 3.3, "bond_A": 2.123, "bader_charge_e": -1.33, "mean_born_charge_e": -2.67}}, "mean_stress_in_the_plane_GPa": -9.3, "effective_polar_frequency_per_cm": 351, "ions'_part_of_the_permittivity_33": {"linear": 12.3, "between fields of ±1 MV/cm": 12.3}}}}, "changes": {"from": "ZrO2 with La on 6.25% of the cation sites and Ta on 6.25% of the cation sites, as a (001) film at 0% biaxial strain", "the polar phase's static permittivity normal to the film": {"r²SCAN+rVV10": -0.4, "r²SCAN": -1.0, "PBEsol": -0.1, "LDA": 1.2, "methods_agree_on_the_sign": "no"}, "the polar phase's e33, in C/m²": {"r²SCAN+rVV10": 0.6, "r²SCAN": 0.69, "PBEsol": 0.59, "LDA": 0.44, "methods_agree_on_the_sign": "yes"}, "the polar phase's d33 with its plane clamped, in pm/V": {"r²SCAN+rVV10": 1.96, "r²SCAN": 2.13, "PBEsol": 1.97, "LDA": 1.59, "methods_agree_on_the_sign": "yes"}, "the monoclinic phase's static permittivity normal to the film, with its long axis (when stress-free) along the film's normal and its twofold axis in the film's plane": {"r²SCAN+rVV10": -0.4, "r²SCAN": -0.5, "PBEsol": -0.4, "LDA": -0.2, "methods_agree_on_the_sign": "too close to tell"}}, "r²SCAN+rVV10_structure_of_the_polar_phase": {"cell_A": [[10.369, 0.0, 0.0], [0.0, 9.99, 0.0], [0.052, 0.112, 10.378]], "fractional_positions": {"La": "0.9935 0.9988 0.9941; 0.4924 0.4999 0.4966", "Zr": "0.9837 0.9916 0.4998; 0.0141 0.7546 0.7462; 0.0149 0.7582 0.2515; 0.9853 0.4901 0.0001; 0.9823 0.4915 0.5007; 0.0171 0.2610 0.7463; 0.0177 0.2619 0.2559; 0.7623 0.9890 0.7499; 0.7661 0.9881 0.2511; 0.7361 0.7594 0.0024; 0.7345 0.7636 0.5040; 0.7651 0.4906 0.2474; 0.7302 0.2586 0.0032; 0.7353 0.2539 0.4975; 0.4830 0.9903 0.9988; 0.4841 0.9914 0.5016; 0.5137 0.7606 0.7522; 0.5165 0.7631 0.2474; 0.4844 0.4918 0.0004; 0.5146 0.2579 0.7515; 0.2642 0.9885 0.7490; 0.2630 0.9905 0.2486; 0.2344 0.7529 0.9972; 0.2308 0.7611 0.4994; 0.2654 0.4873 0.7522; 0.2641 0.4905 0.2486; 0.2348 0.2609 0.0040; 0.2350 0.2590 0.5012", "Ta": "0.7664 0.4874 0.7527; 0.5150 0.2561 0.2492", "O": "0.8632 0.8425 0.8655; 0.8789 0.8542 0.6229; 0.8692 0.8537 0.3761; 0.8713 0.8428 0.1318; 0.9300 0.5771 0.8091; 0.8069 0.5846 0.5791; 0.9295 0.5883 0.3199; 0.8126 0.5832 0.0645; 0.8614 0.3535 0.8713; 0.8819 0.3553 0.6254; 0.8658 0.3564 0.3762; 0.8823 0.3543 0.1250; 0.9253 0.0920 0.7914; 0.8106 0.0852 0.5599; 0.9299 0.0918 0.3207; 0.8039 0.0951 0.0785; 0.6177 0.8875 0.8765; 0.6293 0.9094 0.6259; 0.6187 0.8947 0.3758; 0.6299 0.8974 0.1242; 0.6864 0.6465 0.8137; 0.5682 0.6859 0.5785; 0.6762 0.6510 0.3314; 0.5678 0.6607 0.0668; 0.6208 0.3995 0.8724; 0.6470 0.3857 0.6364; 0.6202 0.3791 0.3584; 0.6273 0.3922 0.1242; 0.6756 0.1532 0.8314; 0.5608 0.1667 0.5654; 0.6744 0.1563 0.3147; 0.5557 0.1637 0.0780; 0.3679 0.8535 0.8753; 0.3805 0.8564 0.6265; 0.3680 0.8568 0.3741; 0.3848 0.8522 0.1219; 0.4338 0.5886 0.8188; 0.3031 0.5975 0.5807; 0.4280 0.5919 0.2917; 0.3122 0.5804 0.0594; 0.3716 0.3522 0.8780; 0.3726 0.3437 0.6321; 0.3697 0.3419 0.3634; 0.3848 0.3482 0.1274; 0.4307 0.0873 0.8170; 0.3138 0.0854 0.5646; 0.4362 0.0935 0.3105; 0.3120 0.0838 0.0651; 0.1266 0.8796 0.8614; 0.1289 0.8951 0.6215; 0.1151 0.8966 0.3733; 0.1425 0.8803 0.1313; 0.1745 0.6473 0.8237; 0.0558 0.6644 0.5640; 0.1810 0.6574 0.3231; 0.0594 0.6613 0.0664; 0.1167 0.3884 0.8773; 0.1293 0.3980 0.6255; 0.1193 0.3961 0.3785; 0.1315 0.4055 0.1260; 0.1746 0.1504 0.8315; 0.0660 0.1628 0.5683; 0.1834 0.1571 0.3250; 0.0759 0.1758 0.0895"}}, "run_times": ["one phase's search with PET-MAD, and its r²SCAN+rVV10 relaxations in our DFT code, 6 runs (96 atoms): 161 to 600 s each on 8 vCPUs (AMD EPYC).", "one phase's r²SCAN+rVV10 relaxations in our DFT code as a clamped film, with starts and steps from PET-MAD, 3 runs (96 atoms): 117 to 577 s each on 8 vCPUs (AMD EPYC, Intel Xeon).", "r²SCAN+rVV10 relaxations and responses to fields and strains, for 3 phases, in our DFT code (96 atoms): 2,494 s on 16 vCPUs (AMD EPYC).", "the phases relaxed again in r²SCAN, in our DFT code, with steps from PET-MAD (96 atoms): 331 s on 8 vCPUs (Intel Xeon).", "r²SCAN relaxations and responses to fields and strains, for 3 phases, in our DFT code (96 atoms): 1,962 s on 16 vCPUs (Intel Xeon).", "the phases relaxed again in PBEsol, in our DFT code, with steps from PET-MAD (96 atoms): 238 s on 8 vCPUs (Intel Xeon).", "PBEsol relaxations and responses to fields and strains, for 3 phases, in our DFT code (96 atoms): 2,135 s on 16 vCPUs (Intel Xeon).", "the phases relaxed again in LDA, in our DFT code, with steps from PET-MAD (96 atoms): 196 s on 8 vCPUs (AMD EPYC).", "LDA relaxations and responses to fields and strains, for 3 phases, in our DFT code (96 atoms): 2,933 s on 16 vCPUs (Intel Xeon).", "HSE06 single points in our DFT code, with a search for lower electronic states (96 atoms): 1,222 s on 16 vCPUs (Intel Xeon)."]}